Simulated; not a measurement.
{"material": "amorphous Ga₁₃In₈Se₇₉", "nominal_atomic_percent": {"Ga": 13.0, "In": 8.0, "Se": 79.0}, "how_its_cells_were_made": "A learned potential (a NEP) cooled 6 melts of about 100 atoms (starting temperature 1200 K) at 0.7 K/ps, under 0.3 GPa, and another, PET-MAD, annealed them. VASP, in r²SCAN+rVV10 without spin, then relaxed each glass's atoms and volume at 0 K. The melts were cooled under a load, which was chosen to bring six trial glasses near their measured densities. So fast a quench leaves more disorder than a real glass has, and the composition may really crystallise or unmix.", "cell": "Number 5 of 6. One cell's values scatter about the glass's.", "atoms_in_the_cell": {"Ga": 12, "In": 8, "Se": 77}, "structure": {"method": "A learned potential's quench, last relaxed in r²SCAN+rVV10 by our DFT code.", "cubic_cell_side_angstrom": 14.104, "positions_angstrom": {"Ga": [[4.5, 8.98, 2.19], [9.15, 2.14, 6.46], [7.82, 7.59, 1.9], [6.07, 1.38, 1.02], [12.11, 3.8, 11.58], [0.58, 11.75, 10.16], [10.46, 6.99, 10.97], [11.81, 2.97, 7.93], [9.36, 1.0, 2.97], [8.46, 9.74, 11.98], [12.26, 3.44, 1.13], [1.24, 3.87, 2.01]], "In": [[13.24, 0.29, 12.38], [4.85, 4.93, 1.44], [13.0, 1.45, 4.27], [8.7, 12.88, 13.29], [9.05, 4.01, 9.71], [11.76, 6.95, 2.36], [8.49, 4.38, 2.73], [11.61, 11.07, 11.81]], "Se": [[4.73, 4.38, 3.98], [8.48, 5.71, 11.44], [3.4, 7.92, 11.66], [3.69, 4.62, 8.14], [0.04, 9.9, 2.27], [11.01, 9.83, 8.61], [11.05, 12.15, 5.13], [5.51, 9.01, 7.3], [1.69, 4.04, 4.35], [2.82, 7.36, 3.06], [7.81, 13.89, 1.58], [4.2, 13.45, 6.77], [2.74, 1.16, 7.16], [13.49, 3.97, 4.93], [13.55, 5.48, 1.1], [9.56, 6.2, 1.0], [3.52, 10.81, 0.97], [10.7, 3.29, 13.45], [11.85, 9.51, 2.09], [4.99, 0.58, 13.14], [7.44, 12.15, 6.32], [1.07, 13.03, 13.42], [4.74, 13.4, 3.47], [11.14, 12.11, 0.06], [7.32, 10.49, 7.98], [10.96, 0.6, 13.65], [11.25, 13.57, 3.19], [11.36, 6.15, 4.78], [6.0, 4.66, 8.04], [6.76, 8.8, 10.58], [9.58, 7.7, 4.89], [11.32, 1.07, 6.56], [4.39, 6.63, 4.66], [4.22, 1.39, 2.54], [2.81, 4.03, 0.24], [9.81, 4.39, 7.23], [9.19, 11.76, 10.83], [4.65, 5.96, 11.52], [2.26, 12.95, 11.36], [13.84, 9.71, 11.28], [5.35, 10.58, 11.2], [14.08, 3.74, 8.09], [7.17, 10.58, 13.92], [1.79, 7.56, 13.41], [13.74, 7.71, 7.24], [10.71, 3.05, 2.97], [7.61, 6.5, 4.17], [10.94, 2.23, 10.09], [0.99, 7.64, 4.92], [3.27, 4.39, 10.48], [13.98, 1.83, 1.62], [1.15, 9.8, 13.25], [0.74, 2.22, 9.67], [6.23, 12.45, 9.86], [6.72, 2.71, 9.29], [7.57, 0.98, 7.97], [0.63, 9.94, 4.54], [1.51, 8.7, 8.44], [4.43, 10.12, 5.6], [12.32, 9.49, 6.69], [4.04, 12.23, 8.75], [2.92, 12.05, 2.89], [6.0, 9.95, 3.8], [12.59, 5.97, 10.85], [1.29, 10.99, 7.95], [7.78, 2.03, 4.48], [7.03, 3.59, 0.64], [6.86, 0.24, 11.8], [0.18, 2.72, 12.0], [5.69, 7.36, 0.72], [0.44, 13.52, 4.9], [10.45, 8.68, 12.71], [12.64, 13.07, 10.18], [8.44, 9.92, 1.73], [9.68, 7.93, 8.87], [9.01, 11.13, 4.82], [0.7, 14.09, 7.15]]}}, "density": {"method": "The volume that VASP's r²SCAN+rVV10 gave after the learned potential's quench.", "known_error": "It was about 4% under the measured density in 32 chalcogenide glasses and films.", "g_per_cm3": 4.64}, "thermal_conductivity": {"method": "Calculated by the harmonic theory of Allen and Feldman, in r²SCAN+rVV10 without spin, by our plane-wave PAW DFT code. That relaxed the cell's atoms again at its volume, to 0.003 eV/Å, and found its force constants by perturbation theory, at 420 eV and Γ. They were interpolated to 4×4×4 wavevectors, with the long-ranged forces of the Born charges. A mode's diffusivity sums its couplings to the others by the heat flux, and we gave that sum's delta function a Gaussian's standard deviation of 0.4 meV, which is four spacings of the lower half of the modes. The modes have Bose–Einstein statistics, and the structure is frozen at every temperature. Anharmonicity, the long free paths of sound waves, any electrons' heat and a film's interfaces are left out.", "known_error": "It usually reads low, and it failed its check on changes. For about 35 chalcogenide glasses and films at room temperature, it gave a median of about 0.75 of the measured value, and 0.6 to 1.15 for eight in ten. Most bulk selenides read about 0.7, as did Ge₂Sb₂Te₅, the best-measured film, while one laboratory's films and two Te-rich glasses mostly read high. It followed the changes among bulk Ge–Ga–Se glasses, but among like tellurides it did worse than assuming none. Other temperatures are unchecked, and many such glasses soften or crystallise below 600 K.", "at_300_k_w_per_m_k": 0.15, "along_x_y_and_z_at_300_k_w_per_m_k": [0.158, 0.146, 0.146], "by_temperature_w_per_m_k": {"100 K": 0.136, "150 K": 0.144, "200 K": 0.147, "250 K": 0.149, "300 K": 0.15, "400 K": 0.151, "500 K": 0.152, "600 K": 0.152}}, "dielectric_response": {"method": "Perturbation theory in r²SCAN+rVV10 by our DFT code, on one shifted k-point, with the ions' part from the harmonic modes at Γ. One soft mode can dominate that part in a cell.", "known_error": "These weren't checked against measurements, and defect levels in a quenched cell's gap can inflate them. In 99 chalcogenide cells the electronic constant was a median 6% above that of a method in VASP, and the static one 9%. In this cell, the program warned that the k-points may be too few for this response.", "electronic_dielectric_constant": 8.34, "static_dielectric_constant": 16.3, "mean_born_charges_e": {"Ga": 2.43, "In": 3.04, "Se": -0.69}}, "run_times": ["r²SCAN+rVV10 relaxation, perturbation theory with a field and Allen–Feldman sums in our DFT code (97 atoms): 3,518 s on 16 vCPUs (AMD EPYC)."]}